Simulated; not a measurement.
{"formula": "Ca3YRhO6", "space_group": "R-3c", "property": "relaxed structure and formation energy", "method": {"name": "r²SCAN", "program": "dft", "known_error": "On oxides and halides in our tests, it missed measured formation enthalpies by 0.07 eV per atom and volumes by 1% on average. Its competing phases and elements may have used one too. Put on one zero, their energies agreed within 0.13 meV per atom in nine of ten, but about one magnetic run in fifty ended in another state."}, "notes": ["A learned potential took the relaxation's first steps, and DFT finished it. No distortion of lower symmetry was looked for, except any that an order of spins or orbitals brings, so the crystal may be unstable against one.", "The hull is built from a list of measured and predicted phases of these elements, in the same method. Most of those were relaxed by a learned potential and then loosely by DFT, which in a few left the potential's cell as it was.", "In our tests the cohesive energies of 22 transition metals missed by 0.4 eV per atom on average, and a compound carries its elements' errors in proportion.", "The formation energy is relative to fcc Ca, hcp Y (ferromagnetic in r²SCAN, unlike the real metal; the moments lower that metal by about 40 meV per Y atom), fcc Rh and O₂ molecules.", "Our list of phases has no other structure of this formula, so none was compared.", "In our tests on compounds of Rh, Ir, Pd, Pt or Au with oxygen or a halogen, the gap in r²SCAN was typically 30 to 50% narrower than HSE06's, which may itself be too wide."], "structure": {"cell": {"a": 9.339, "c": 11.086}, "sites": [["Ca", "18e", 0.3682, 0, 0.25], ["Y", "6a", 0, 0, 0.25], ["Rh", "6b", 0, 0, 0], ["O", "36f", 0.0281, 0.1894, 0.3892]], "relaxed_in": "r²SCAN", "before_relaxation": {"source": "a guess, made by putting other elements into a known structure and scaling its cell", "space_group": "R-3c", "cell": {"a": 9.446, "c": 10.951}, "sites": [["Ca", "18e", 0.3687, 0, 0.25], ["Y", "6a", 0, 0, 0.25], ["Rh", "6b", 0, 0, 0], ["O", "36f", 0.0224, 0.1792, 0.3873]]}}, "values": {"formation_energy_eV_per_atom": -2.834, "energy_above_hull_meV_per_atom": 37, "cohesive_energy_eV_per_atom": 5.82, "band_gap_eV": 2.61, "gap_is_direct": false, "least_direct_gap_eV": 2.68, "density_g_per_cm3": 4.85, "volume_Å3_per_atom": 12.69, "magnetic_order": "none", "dimensions_of_bonding": 3, "is_polar": false, "nearest_neighbours_Å": {"Rh–O": 2.06, "Y–O": 2.26, "Ca–O": 2.38}, "neighbours": {"Ca": "8 O (2 at 2.38, 4 at 2.52 and 2 at 2.66 Å)", "Y": "6 O at 2.26 Å [distorted YO₆ trigonal prism]", "Rh": "6 O at 2.06 Å [RhO₆ octahedron]", "O": "1 Rh at 2.06 Å, 1 Y at 2.26 Å and 4 Ca (1 at 2.38, 2 at 2.52 and 1 at 2.66 Å)"}, "shortest_distances_of_other_pairs_Å": {"Y–Rh": 2.77, "Ca–Rh": 3.1, "Ca–Y": 3.44, "Ca–Ca": 3.49}, "lowest_mixture_of_other_formulas": [{"formula": "CaO", "space_group": "Fm-3m", "share_of_atoms": 0.455, "formation_energy_eV_per_atom": -3.219, "structure_is_from": "the Materials Project"}, {"formula": "CaRh2O4", "space_group": "Pnma", "share_of_atoms": 0.318, "formation_energy_eV_per_atom": -1.662, "structure_is_from": "the Materials Project"}, {"formula": "Y2O3", "space_group": "Ia-3", "share_of_atoms": 0.227, "formation_energy_eV_per_atom": -3.871, "structure_is_from": "the Materials Project"}], "energy_above_that_mixture_meV_per_atom": 37}, "notes_on_the_results": {"notes": ["Through its 8 O, Ca shares faces with 4 Ca and 2 Rh, edges with 4 Ca and 3 Y, and corners with 4 Ca, 2 Y and 2 Rh. Through its 6 O, Y shares faces with 2 Rh, edges with 9 Ca, and corners with 6 Ca. Through its 6 O, Rh shares faces with 6 Ca and 2 Y, and corners with 6 Ca.", "No moments survive from a start with parallel spins.", "The band gap is indirect, from the zone-boundary point k = (0.5, 0.5, 0) to a point near k = (0.33, 0, 0.58). The least direct gap lies at the zone-boundary point k = (0.5, 0.5, 0). Here k is in the reciprocal axes of the conventional cell."]}, "run_times": {"relaxation_and_ground_state": ["The learned potential PET-MAD, first guess at the structure, which DFT may not use (22 atoms): 15 s on 4 vCPUs (AMD EPYC).", "r²SCAN single point, 2 runs (22 atoms): 17 s (32 k-points, spin-polarised) and 18 s (128 k-points) on 4 vCPUs (AMD EPYC).", "r²SCAN relaxation (22 atoms, 32 k-points, 4 steps): 17 s on 4 vCPUs (AMD EPYC).", "r²SCAN single point with band energies, 2 runs (22 atoms, 32 k-points): 9 s (bands at 37 k-points) and 10 s (bands at 43 k-points) on 16 vCPUs (AMD EPYC).", "r²SCAN single point with band energies (22 atoms, 32 k-points, bands at 30 k-points): 21 s on 4 vCPUs (AMD EPYC).", "Together these used 11 vCPU-minutes."]}}